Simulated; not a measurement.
{"formula": "BaSn", "space_group": "Cmcm", "property": "orbital make-up of the electronic states", "method": {"name": "r²SCAN, with Löwdin's projections of the states", "program": "our DFT code", "known_error": "In our tests on 61 crystals, our DFT code and VASP agreed within 0.05 eV on a centre and 1 point on a share nine times in ten, but another choice of orbitals often changes a share by 10 to 60% of itself, and typically moves a centre by 0.1 eV, or by 0.3 for an early metal's d and 0.7 for a metal's p."}, "notes": ["Our DFT code projects the states on free atoms' orbitals, made orthogonal by Löwdin's method, and our own script averages over energy, so counts and shares are approximate.", "A shell's centre is the mean energy of the middle 80% of its filled states, over all its element's atoms, and its marks are the means around their 10% and 90% points. Its count includes its share of the bonds, so a formally empty shell has one too.", "Energies are from the Fermi level, and states are counted down to −17 eV. A shell may have gaps between its marks, so its centre is a mean and needn't be a level. Weight in a distant band can pull a mark far out, and the centre too.", "Densities of states are of both spins, and are converged to about 5%, except beside narrow peaks and in dips. Those at the Fermi level are averaged over about 0.1 eV, so beside a steep edge they take in its tail.", "The rest of the states lies in shells that aren't named, such as most elements' outer s, or in no orbital, as between the atoms. Most metals' empty p shells aren't projected on, so their neighbours' counts and shares take in part of that weight.", "The empty d shell of Ba is projected on for the shares, and not for the counts.", "The d shell of Ba is wide enough to take in part of the neighbours' states, so its weight at the Fermi level can be too high.", "These states are calculated without spin–orbit coupling, which would split Ba 5p and Sn 5p."], "values": {"filled_shells": {"Ba 5p": {"electrons_per_atom": 6.0, "centre_eV": -14.37, "lower_mark_eV": -14.6, "upper_mark_eV": -14.2}, "Sn 5s": {"electrons_per_atom": 1.6, "centre_eV": -7.2, "lower_mark_eV": -8.8, "upper_mark_eV": -4.8}, "Sn 5p": {"electrons_per_atom": 3.6, "centre_eV": -1.92, "lower_mark_eV": -5.3, "upper_mark_eV": -0.9}}, "states_at_the_fermi_level_per_eV_per_atom": 0.25, "mean_states_per_eV_per_atom_in_ranges_from_the_fermi_level": {"−1.5 to 0 eV": 0.57, "−0.3 to 0 eV": 0.19, "0 to 0.3 eV": 0.56, "0 to 1.5 eV": 0.72}, "shares_at_the_fermi_level_percent": {"Ba 5d": 58, "Sn 5p": 28, "Sn 5s": 4, "the rest": 11}, "states_at_the_fermi_level_per_eV_per_atom_of_its_element": {"Ba 5d": 0.29, "Sn 5s": 0.02, "Sn 5p": 0.14}}, "structure": {"cell": {"a": 5.374, "b": 12.63, "c": 4.708}, "sites": [["Ba", "4c", 0, 0.1344, 0.25], ["Sn", "4c", 0, 0.4274, 0.25]], "relaxed_in": "r²SCAN", "starting_structure": "a measured one from the Crystallography Open Database"}, "ground_state": {"method": "r²SCAN", "program": "our DFT code", "energy_above_hull_meV_per_atom": 0, "magnetic_order": "none"}, "notes_on_the_results": {"notes": ["Within 1.5 eV of the Fermi level the density of states, per eV and atom and averaged over about 0.1 eV, is highest (1.27) at −1.40 eV. It stays above half of that from −1.73 to −0.83 eV. Within 1.5 eV of the Fermi level it is lowest (0.18) at −0.15 eV."]}, "run_times": {"this_property": ["Our DFT code, r²SCAN single point with density of states, 2 runs (4 atoms, 392 k-points, 2,366-point k-mesh for the density of states): 19 to 20 s each on 16 vCPUs (AMD EPYC).", "Of these, the runs added for the analysis of the shells used 5.3 vCPU-minutes.", "Of these, the runs added for the analysis of the Fermi level used 5.1 vCPU-minutes."]}}